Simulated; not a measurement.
{"formula": "NaPuO4", "space_group": "P2_1/c", "property": "refractive index and optical absorption", "method": {"name": "r²SCAN by independent particles, moved to HSE06's gap, without excitons, local fields, phonons or spin–orbit coupling", "program": "dft", "known_error": "We have no test on magnets, and in our tests on 54 other crystals with direct gaps over 1.2 eV, it missed the refractive index measured below the gap by 3% on average."}, "notes": ["In a magnet one shift for all transitions is crude, and those within an ion's own shell, which colour many such crystals, are missing. With Pu, spin–orbit coupling could lower the edge by anything from almost nothing to about 1.2 eV, and no value from this spectrum is corrected for that. If p, d or f levels of Pu form a band edge, spin–orbit coupling mixes them, which can brighten a weak or forbidden transition, though not one that parity forbids, and can shrink the spread between polarisations. r²SCAN misplaces the f levels of Pu, so the transitions from or to them are unreliable.", "Spin–orbit coupling, which is left out, splits a partly filled f shell, and may change the gap and this spectrum markedly.", "The onsets share the error of HSE06's gap. We have no test on such magnets, and in our tests on four magnetic dioxides of actinides HSE06 missed the measured gap by 0.3 eV on average.", "Coordinates of k are in the reciprocal axes of the conventional cell.", "The remaining notes are on the crystal's structure and ground state.", "A partly filled 5f shell has several states in r²SCAN, and a calculation can end in one that is up to 0.1 eV per atom above the lowest, with another gap and another ranking of the magnetic orders.", "r²SCAN puts the filled 5f levels of plutonium too high and the empty ones too low, so the real gap may be much wider than r²SCAN's, as it was by 1.5 to 2 eV in our tests of three dioxides.", "With spin–orbit coupling a gap in r²SCAN is usually too narrow, so it needn't be nearer the real one than the gap without.", "r²SCAN can choose the wrong magnetic order, or give one to a crystal that really has none."], "caution": "The crystal's structure or ground state is in some doubt; see the notes after the results.", "structure": {"cell": {"a": 5.87, "b": 5.126, "c": 6.075, "beta": 108.35}, "sites": [["Na", "2a", 0, 0, 0], ["Pu", "2d", 0.5, 0, 0.5], ["O", "4e", 0.2095, 0.1565, 0.3907], ["O", "4e", 0.3673, 0.7436, 0.658]], "relaxed_in": "r²SCAN", "starting_structure": "a calculated one from the Alexandria database"}, "values": {"refractive_index_at_long_wavelengths": 2.09, "electronic_permittivity": 4.38, "refractive_index_at_589_nm": 2.2, "refractive_index_at_589_nm_by_polarisation": {"at 49° from c": 2.09, "along b": 2.23, "at 30° from a": 2.27}, "birefringence_at_long_wavelengths": 0.151, "birefringence_at_589_nm": 0.18, "abbe_number": 13, "onset_of_direct_absorption_at_1_per_μm_eV": 3.36, "onset_above_band_gap_eV": 0.23, "onset_of_direct_absorption_at_10_per_μm_eV": 3.5, "direct_absorption_at_589_nm_per_μm": 0, "efficiency_of_an_ideal_solar_cell_0.5_μm_thick_by_direct_absorption_percent": 1.9}, "ground_state": {"method": "r²SCAN", "program": "dft", "energy_above_hull_meV_per_atom": 37, "magnetic_order": "antiferromagnetic"}, "notes_on_the_results": {"notes": ["Every transition is moved up by 1.48 eV, which makes the least direct gap 3.28 eV, as in HSE06. The band gap in HSE06 is 3.13 eV, and without phonons nothing is absorbed between the two.", "The transition across r²SCAN's least direct gap, at the zone-boundary point k = (0.5, 0.5, −0.5), is forbidden or nearly so: its Kane energy 2|p|²/m is under 0.01 eV. No transition at that point up to 3.0 eV higher has a mean Kane energy of 1 eV.", "Some polarisation reaches 1 per μm at 3.35 eV, and at 3.45 eV all of them do, a spread of 0.11 eV. The first polarisation lies at 18° from c and the last at 30° from a, 84° apart.", "Up to 10 eV, the mean ε₂, smoothed by 0.1 eV, has peaks of 5.1 at 4.0 eV and 5.1 at 7.7 eV.", "Sunlight (AM1.5G) offers 1.2 mA/cm² above the band gap of 3.13 eV, of which a film 500 nm thick on a mirror, with no reflection at its front, absorbs 0.7 by direct transitions. With only the radiative loss of a perfect absorber with that gap, a film's efficiency would be 1.9%.", "The remaining notes are on the crystal's structure and ground state.", "The ground state's moments on plutonium are the spins alone, without the orbital moments that spin–orbit coupling brings. The real moments on plutonium, and their order, may be quite different, or they may vanish."]}, "run_times": {"this_property": ["HSE06 single point with band energies, 3 runs (12 atoms, 36 k-points, spin-polarised): from 2.6 min (bands at 1 k-point) to 4.2 min (bands at 8 k-points) on 16 vCPUs (Intel Xeon), summing to 9.6 min.", "PBEsol+U single point, 2 runs (12 atoms, 20 k-points, spin-polarised): 11 to 19 s each on 4 vCPUs (Intel Xeon).", "PBEsol+U search for the lowest filling of the orbitals (12 atoms, 20 k-points, spin-polarised, light settings): 15 s on 4 vCPUs (Intel Xeon).", "r²SCAN single point with independent-particle optics, 2 runs (12 atoms, 240 k-points, spin-polarised): 70 s (1 k-point for the optics, 42 empty bands) and 7.6 min (62 empty bands, k·p interpolation between the k-points) on 16 vCPUs (Intel Xeon).", "Together these used 4.9 vCPU-hours."]}}